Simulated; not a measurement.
{"formula": "C3H2F3N3S", "space_group": "P2_1/c", "property": "effective masses", "method": {"name": "r²SCAN+rVV10 without spin–orbit coupling or phonons, as the bare bands' conductivity masses, averaged over each edge's carriers at 300 K", "program": "The DFT code and BoltzTraP2 26.3.1"}, "notes": ["A carrier's mass is the harmonic mean over directions.", "The distance to the next band is the least at one k-point, among the states within 0.1 eV of the edge.", "Values are capped at 50 mₑ. A heavier mass is only rough, and the interpolation's noise can make it far too light.", "Coordinates of k are in the reciprocal axes of the conventional cell.", "The remaining notes are on the crystal's structure and ground state.", "In a crystal of molecules, the gap in r²SCAN+rVV10 was typically 35 to 45% narrower than by G₀W₀ in our tests."], "caution": "Some of these results are doubtful; see the notes after them.", "structure": {"cell": {"a": 8.686, "b": 6.993, "c": 10.678, "beta": 117.59}, "sites": [["C", "4e", 0.1393, 0.2082, 0.4549], ["C", "4e", 0.2579, 0.007, 0.087], ["C", "4e", 0.3536, 0.6704, 0.6585], ["H", "4e", 0.0175, 0.545, 0.8844], ["H", "4e", 0.117, 0.0549, 0.2854], ["N", "4e", 0.0859, 0.0621, 0.3665], ["N", "4e", 0.101, 0.2325, 0.5611], ["N", "4e", 0.1703, 0.1063, 0.1346], ["S", "4e", 0.2665, 0.1056, 0.9419], ["F", "4e", 0.2787, 0.7413, 0.2274], ["F", "4e", 0.362, 0.7069, 0.0653], ["F", "4e", 0.4809, 0.1312, 0.7454]], "relaxed_in": "r²SCAN+rVV10", "starting_structure": "a measured one from the Crystallography Open Database"}, "values": {"electron_mass_mₑ": 14, "electron_masses_by_direction_mₑ": {"along b": 10, "at 16° from the normal to the ab plane": 16, "at 16° from a": 16}, "electron_density_of_states_mass_mₑ": 15, "effective_density_of_conduction_states_at_300_K_per_cm3": 1.4e+21, "conduction_bottom_at": "near k = (0.3, 0.17, −0.22)", "distance_to_the_next_conduction_band_eV": 0.0, "hole_mass_mₑ": 8.6, "hole_masses_by_direction_mₑ": {"along b": 4.5, "along c": 8.6, "normal to the bc plane": "over 50"}, "hole_density_of_states_mass_mₑ": 13, "effective_density_of_valence_states_at_300_K_per_cm3": 1.2e+21, "valence_top_at": "near k = (0, 0.3, 0)", "distance_to_the_next_valence_band_eV": 0.0}, "ground_state": {"method": "r²SCAN+rVV10", "program": "dft", "energy_above_hull_meV_per_atom": 232, "magnetic_order": "none"}, "notes_on_the_results": {"notes": ["Holes, whose edge lies at a point near k = (0, 0.3, 0): 4.46 mₑ along b, 8.56 along c and 130 normal to the bc plane, with a harmonic mean of 8.60. Their density-of-states mass, with all bands and valleys, is 13.2 mₑ. At the edge's own wavevector, the next band lies 0.15 eV lower. Among the states within 0.1 eV of the edge, that vertical distance falls to zero.", "HSE06 puts the conduction bottom at zone-boundary point k = (0.5, 0, 0), so the electrons' masses may differ from these.", "The remaining notes are on the crystal's structure and ground state.", "Its volume ends 6% smaller than in the measured structure from which it began. The calculation leaves out thermal and zero-point expansion."], "on_the_method": {"known_error": "We have no test on crystals of molecules or on bands as narrow as its electrons' and holes', whose masses depend strongly on the functional, and whose real carriers often hop as small polarons."}}, "run_times": {"this_property": ["r²SCAN+rVV10 single point with band energies, 6 runs (48 atoms, 24 k-points): from 6 s (bands at 2 k-points) to 77 s (bands at 320 k-points) on 16 vCPUs, summing to 4.6 min.", "BoltzTraP2, band interpolation and Boltzmann transport (48 atoms, 8 bands, 360 irreducible k-points): 5 s on 4 vCPUs (AMD EPYC).", "Together these used 74 vCPU-minutes."]}}